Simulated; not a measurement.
{"material": "monolayer SnSe₂ on AuAl₂(111)", "family": "contacts to monolayer semiconductors", "design": {"channel": "SnSe2", "contact": "AuAl2", "face": null}, "system": "monolayer SnSe₂ on AuAl₂(111)", "channel": "SnSe₂", "contact": "AuAl₂", "contact_structure": "fluorite", "contact_face": "(111)", "method": "One unstrained sheet on a slab of the contact, relaxed in r²SCAN+rVV10 by our DFT code, with 0.1 eV of Gaussian smearing, from a structure that the learned potential PET-MAD had chosen and relaxed. The Fermi level and the electrostatic potential are from r²SCAN+rVV10 single points in our DFT code. The work of separation is from r²SCAN+rVV10 single points on the whole and its two parts, in our DFT code. The free sheet's HSE06 band edges, from our DFT code, with corrections for spin–orbit coupling and the k-mesh from r²SCAN+rVV10 in VASP 6.6.1 (our patched build), are placed by the electrostatic potential at the sheet's innermost atoms. The values are the cells' weighted mean. The sheet can shift the work function even of this contact's underside, so that is taken from a single point on each bare slab, with the contact's atoms left in place, in r²SCAN+rVV10 in our DFT code. The change in the vacuum level is counted from that bare underside too, so it includes any change that the sheet makes by moving the contact's top atoms.", "check_against_measurements": {"summary": "Against published spectra of 18 monolayers on clean conductors (such as those of Bruix et al.), hole barriers were 0.20 eV off (root mean square, and 0.64 at worst), and the change from one channel to another 0.13 eV off, while three monolayer transistors' electron barriers (Xing et al. and Liu et al.) were 0.16 to 0.63 eV under the calculated ones. The change from one contact to another is much less sure: in those spectra it was 0.23 eV off, no better than predicting no change (0.20), and in devices, mostly of thicker flakes that were calculated as one sheet, it was 0.34 eV off against 0.42, a gain that rests on one laboratory's series, with only 5 of 14 large calculated changes measured at half their size or more. One more measured contact gave no result, as its relaxation didn't settle. A later comparison, with one spectrum each of MoSSe, WSSe, PtTe₂, phosphorene, arsenene and PbI₂ (such as that of Sakano et al.), was worse: their hole barriers were 0.38 eV off (0.73 for phosphorene), and a change of channel 0.41 eV, against 0.73 for predicting none. Beyond those, only the dichalcogenides of Mo and W, PtSe₂, InSe and GaSe were compared. The other properties, the metallic compounds and most of the other contacts weren't.", "properties": {"electron barrier": {"bar": "missed, with an error of 0.23 eV in a change of contact in spectra, against 0.20 for predicting no change, though it met the bar in devices and, over all the spectra, for a change of channel", "least_change_taken_as_resolved": "0.45 eV"}, "hole barrier": {"bar": "missed, with an error of 0.23 eV in a change of contact in spectra, against 0.20 for predicting no change, though it met the bar in devices and, over all the spectra, for a change of channel", "least_change_taken_as_resolved": "0.45 eV"}}, "failed": {"a barrier's change between two contacts, against spectra": "an error in a change of 0.23 eV, against a bar of 0.40 and 0.20 for predicting no change, though it beat that against devices"}}, "limits": "This is an ideal, clean and static contact to an undoped sheet, unlike a metal that is evaporated straight onto one. The free sheet's edges are moved rigidly, which leaves out the contact's screening of the gap and the mixing of their states. Barriers read from transistors can be far lower. Only pure Fe, Co and Ni have spin, and no charge density wave is looked for, though a contact's free top layer can relax into one. A thin slab's work function and the change in its vacuum level swing with its thickness, and the sheet can settle differently on each slab. Here the two slabs' changes are 0.05 eV apart (1.2% of the work function).", "caution": "Some of these results are doubtful; see the notes after them.", "definitions": "The electron barrier is the sheet's conduction edge less the Fermi level, and the hole barrier the Fermi level less its valence edge. The spacing is between the two facing planes of atoms. The work of separation parts the two without letting either relax.", "free_sheet": {"structure": "1T", "lattice_A": [3.816, 3.816], "ionisation_energy_eV": 6.482, "electron_affinity_eV": 5.047}, "values": {"electron_barrier_eV": 0.077, "hole_barrier_eV": 1.358, "work_function_of_slab_underside_eV": 4.344, "vacuum_level_change_on_adding_sheet_eV": 0.737, "rigid_work_of_separation_J_per_m2": 1.863, "spacing_between_outer_planes_A": 1.906}, "cells": [{"contact_thickness": "9 planes", "contact_strains": [0.0206, 0.0206], "area_A2": 113.51, "weight": 0.5, "values": {"electron_barrier_eV": 0.065, "hole_barrier_eV": 1.37, "work_function_of_slab_underside_eV": 4.3, "vacuum_level_change_on_adding_sheet_eV": 0.764, "rigid_work_of_separation_J_per_m2": 1.839, "spacing_between_outer_planes_A": 1.926}, "largest_force_eV_per_A": 0.015, "structure_from_learned_potential": {"cell_A": [[11.449, 0.0, 0.0], [-5.724, 9.915, 0.0], [0.0, 0.0, 27.729]], "symbols": ["Sn", "Se", "Se", "Sn", "Se", "Se", "Sn", "Se", "Se", "Sn", "Se", "Se", "Sn", "Se", "Se", "Sn", "Se", "Se", "Sn", "Se", "Se", "Sn", "Se", "Se", "Sn", "Se", "Se", "Al", "Al", "Al", "Al", "Al", "Al", "Al", "Au", "Au", "Au", "Au", "Au", "Au", "Au", "Al", "Al", "Al", "Al", "Al", "Al", "Al", "Al", "Al", "Al", "Al", "Al", "Al", "Al", "Au", "Au", "Au", "Au", "Au", "Au", "Au", "Al", "Al", "Al", "Al", "Al", "Al", "Al", "Al", "Al", "Al", "Al", "Al", "Al", "Al", "Au", "Au", "Au", "Au", "Au", "Au", "Au", "Al", "Al", "Al", "Al", "Al", "Al", "Al"], "positions_A": [[0.62, 9.421, 19.063], [0.526, 11.54, 20.721], [2.346, 10.554, 16.918], [-1.215, 12.7, 18.995], [-1.455, 14.957, 20.564], [0.639, 13.943, 16.907], [-3.258, 16.051, 18.886], [-3.222, 18.17, 20.556], [-1.298, 17.08, 17.059], [4.341, 9.585, 18.995], [4.474, 11.677, 20.719], [6.39, 10.574, 17.226], [2.464, 12.751, 19.297], [2.388, 15.026, 20.729], [4.41, 13.728, 16.914], [0.504, 16.003, 19.071], [0.558, 18.301, 20.461], [2.385, 17.222, 17.233], [8.184, 9.439, 18.932], [8.222, 11.617, 20.457], [10.07, 10.429, 17.231], [6.266, 12.814, 19.061], [6.331, 15.031, 20.555], [8.1, 13.834, 17.059], [4.26, 15.954, 18.996], [4.329, 18.238, 20.46], [6.316, 17.222, 17.061], [0.01, 0.001, 15.023], [4.091, 1.4, 15.024], [0.668, 4.268, 15.339], [-2.462, 7.084, 15.021], [8.181, 2.823, 15.462], [4.965, 5.507, 15.338], [1.739, 8.62, 15.342], [3.29, 3.784, 14.376], [7.362, 5.179, 14.333], [4.069, 8.03, 14.378], [6.554, 0.945, 14.335], [0.005, 6.583, 14.382], [-3.268, 9.438, 14.297], [-0.825, 2.362, 14.336], [1.626, 1.921, 13.615], [5.757, 3.289, 13.593], [2.454, 6.134, 13.622], [-0.774, 8.953, 13.618], [-1.654, 4.698, 13.594], [6.514, 7.523, 13.616], [8.991, 0.499, 13.593], [4.089, 8.026, 11.779], [-3.271, 9.443, 11.779], [-0.818, 2.361, 11.779], [7.36, 5.193, 11.779], [6.542, 0.944, 11.779], [3.271, 3.777, 11.779], [0.0, 6.61, 11.779], [1.636, 1.888, 11.016], [5.724, 3.305, 11.016], [2.453, 6.138, 11.016], [-0.818, 8.97, 11.016], [-1.636, 4.721, 11.016], [6.542, 7.554, 11.016], [8.995, 0.472, 11.016], [0.0, 0.0, 10.155], [4.089, 1.416, 10.155], [0.818, 4.249, 10.155], [-2.453, 7.082, 10.155], [8.178, 2.833, 10.155], [4.906, 5.666, 10.155], [1.636, 8.498, 10.155], [2.453, 6.138, 8.412], [6.542, 7.554, 8.412], [8.995, 0.472, 8.412], [5.724, 3.305, 8.412], [-0.818, 8.97, 8.412], [1.636, 1.888, 8.412], [-1.636, 4.721, 8.412], [0.0, 0.0, 7.544], [4.089, 1.416, 7.544], [0.818, 4.249, 7.544], [-2.453, 7.082, 7.544], [8.178, 2.833, 7.544], [4.906, 5.666, 7.544], [1.636, 8.498, 7.544], [4.089, 8.026, 7.0], [-3.271, 9.443, 7.0], [-0.818, 2.361, 7.0], [7.36, 5.193, 7.0], [6.542, 0.944, 7.0], [3.271, 3.777, 7.0], [0.0, 6.61, 7.0]]}, "structure_after_dft": {"cell_A": [[11.449, 0.0, 0.0], [-5.724, 9.915, 0.0], [0.0, 0.0, 27.729]], "symbols": ["Sn", "Se", "Se", "Sn", "Se", "Se", "Sn", "Se", "Se", "Sn", "Se", "Se", "Sn", "Se", "Se", "Sn", "Se", "Se", "Sn", "Se", "Se", "Sn", "Se", "Se", "Sn", "Se", "Se", "Al", "Al", "Al", "Al", "Al", "Al", "Al", "Au", "Au", "Au", "Au", "Au", "Au", "Au", "Al", "Al", "Al", "Al", "Al", "Al", "Al", "Al", "Al", "Al", "Al", "Al", "Al", "Al", "Au", "Au", "Au", "Au", "Au", "Au", "Au", "Al", "Al", "Al", "Al", "Al", "Al", "Al", "Al", "Al", "Al", "Al", "Al", "Al", "Al", "Au", "Au", "Au", "Au", "Au", "Au", "Au", "Al", "Al", "Al", "Al", "Al", "Al", "Al"], "positions_A": [[0.634, 9.439, 19.037], [0.527, 11.583, 20.671], [2.44, 10.552, 17.017], [-1.279, 12.725, 19.016], [-1.44, 14.973, 20.585], [0.575, 13.865, 17.01], [-3.266, 16.051, 18.919], [-3.242, 18.173, 20.583], [-1.301, 17.029, 17.147], [4.347, 9.523, 19.017], [4.432, 11.655, 20.671], [6.305, 10.544, 17.273], [2.458, 12.75, 19.215], [2.418, 15.003, 20.676], [4.368, 13.815, 17.007], [0.507, 15.98, 19.04], [0.571, 18.25, 20.477], [2.437, 17.183, 17.27], [8.183, 9.442, 18.925], [8.168, 11.629, 20.477], [10.076, 10.511, 17.269], [6.237, 12.824, 19.04], [6.338, 15.013, 20.589], [8.046, 13.859, 17.145], [4.309, 15.994, 19.017], [4.361, 18.276, 20.476], [6.353, 17.263, 17.146], [0.026, 0.009, 15.021], [4.088, 1.392, 15.02], [0.673, 4.243, 15.326], [-2.47, 7.096, 15.021], [8.179, 2.83, 15.472], [4.989, 5.54, 15.326], [1.708, 8.631, 15.328], [3.318, 3.797, 14.352], [7.377, 5.184, 14.311], [4.052, 8.054, 14.352], [6.545, 0.961, 14.311], [-0.002, 6.561, 14.351], [-3.267, 9.442, 14.275], [-0.83, 2.352, 14.31], [1.636, 1.948, 13.634], [5.765, 3.295, 13.599], [2.456, 6.138, 13.635], [-0.762, 8.942, 13.634], [-1.661, 4.692, 13.599], [6.494, 7.522, 13.634], [8.986, 0.51, 13.6], [4.089, 8.026, 11.753], [-3.271, 9.443, 11.753], [-0.818, 2.361, 11.753], [7.36, 5.193, 11.753], [6.542, 0.944, 11.753], [3.271, 3.777, 11.753], [0.0, 6.61, 11.753], [1.636, 1.888, 11.025], [5.724, 3.305, 11.025], [2.453, 6.138, 11.025], [-0.818, 8.97, 11.025], [-1.636, 4.721, 11.025], [6.542, 7.554, 11.025], [8.995, 0.472, 11.025], [0.0, 0.0, 10.17], [4.089, 1.416, 10.17], [0.818, 4.249, 10.17], [-2.453, 7.082, 10.17], [8.178, 2.833, 10.17], [4.906, 5.666, 10.17], [1.636, 8.498, 10.17], [2.453, 6.138, 8.389], [6.542, 7.554, 8.389], [8.995, 0.472, 8.389], [5.724, 3.305, 8.389], [-0.818, 8.97, 8.389], [1.636, 1.888, 8.389], [-1.636, 4.721, 8.389], [0.0, 0.0, 7.596], [4.089, 1.416, 7.596], [0.818, 4.249, 7.596], [-2.453, 7.082, 7.596], [8.178, 2.833, 7.596], [4.906, 5.666, 7.596], [1.636, 8.498, 7.596], [4.089, 8.026, 6.94], [-3.271, 9.443, 6.94], [-0.818, 2.361, 6.94], [7.36, 5.193, 6.94], [6.542, 0.944, 6.94], [3.271, 3.777, 6.94], [0.0, 6.61, 6.94]]}}, {"contact_thickness": "12 planes", "contact_strains": [0.0206, 0.0206], "area_A2": 113.51, "weight": 0.5, "values": {"electron_barrier_eV": 0.09, "hole_barrier_eV": 1.345, "work_function_of_slab_underside_eV": 4.389, "vacuum_level_change_on_adding_sheet_eV": 0.71, "rigid_work_of_separation_J_per_m2": 1.887, "spacing_between_outer_planes_A": 1.885}, "largest_force_eV_per_A": 0.013, "structure_from_learned_potential": {"cell_A": [[11.449, 0.0, 0.0], [-5.724, 9.915, 0.0], [0.0, 0.0, 31.161]], "symbols": ["Sn", "Se", "Se", "Sn", "Se", "Se", "Sn", "Se", "Se", "Sn", "Se", "Se", "Sn", "Se", "Se", "Sn", "Se", "Se", "Sn", "Se", "Se", "Sn", "Se", "Se", "Sn", "Se", "Se", "Al", "Al", "Al", "Al", "Al", "Al", "Al", "Au", "Au", "Au", "Au", "Au", "Au", "Au", "Al", "Al", "Al", "Al", "Al", "Al", "Al", "Al", "Al", "Al", "Al", "Al", "Al", "Al", "Au", "Au", "Au", "Au", "Au", "Au", "Au", "Al", "Al", "Al", "Al", "Al", "Al", "Al", "Al", "Al", "Al", "Al", "Al", "Al", "Al", "Au", "Au", "Au", "Au", "Au", "Au", "Au", "Al", "Al", "Al", "Al", "Al", "Al", "Al", "Al", "Al", "Al", "Al", "Al", "Al", "Al", "Au", "Au", "Au", "Au", "Au", "Au", "Au", "Al", "Al", "Al", "Al", "Al", "Al", "Al"], "positions_A": [[2.625, 7.456, 22.428], [2.696, 9.742, 23.892], [4.683, 8.725, 20.503], [0.823, 10.855, 22.37], [0.86, 13.034, 23.895], [2.709, 11.844, 20.667], [-1.095, 14.231, 22.5], [-1.026, 16.45, 23.99], [0.736, 15.253, 20.5], [6.556, 7.552, 22.32], [6.589, 9.672, 23.986], [8.514, 8.58, 20.502], [4.71, 10.839, 22.493], [4.614, 12.958, 24.148], [6.435, 11.967, 20.354], [2.868, 14.116, 22.426], [2.635, 16.374, 23.995], [4.719, 15.358, 20.348], [10.32, 7.502, 22.502], [10.372, 9.798, 23.898], [12.195, 8.725, 20.668], [8.434, 11.0, 22.429], [8.562, 13.092, 24.156], [10.48, 11.992, 20.662], [6.556, 14.166, 22.727], [6.476, 16.44, 24.161], [8.499, 15.139, 20.347], [0.099, 0.118, 18.772], [4.1, 1.413, 18.458], [0.818, 4.239, 18.898], [-2.398, 6.928, 18.77], [8.179, 2.815, 18.459], [4.759, 5.682, 18.768], [1.625, 8.499, 18.454], [3.263, 3.775, 17.773], [7.376, 5.199, 17.814], [4.093, 8.0, 17.818], [6.545, 0.938, 17.731], [0.002, 6.593, 17.771], [-3.291, 9.443, 17.815], [-0.806, 2.363, 17.771], [1.632, 1.911, 17.024], [5.714, 3.335, 17.048], [2.434, 6.112, 17.026], [-0.847, 8.935, 17.048], [-1.606, 4.706, 17.024], [6.542, 7.549, 17.053], [9.04, 0.455, 17.05], [4.089, 8.026, 15.209], [-3.271, 9.443, 15.209], [-0.818, 2.361, 15.209], [7.36, 5.193, 15.209], [6.542, 0.944, 15.209], [3.271, 3.777, 15.209], [0.0, 6.61, 15.209], [1.636, 1.888, 14.447], [5.724, 3.305, 14.447], [2.453, 6.138, 14.447], [-0.818, 8.97, 14.447], [-1.636, 4.721, 14.447], [6.542, 7.554, 14.447], [8.995, 0.472, 14.447], [0.0, 0.0, 13.586], [4.089, 1.416, 13.586], [0.818, 4.249, 13.586], [-2.453, 7.082, 13.586], [8.178, 2.833, 13.586], [4.906, 5.666, 13.586], [1.636, 8.498, 13.586], [2.453, 6.138, 11.838], [6.542, 7.554, 11.838], [8.995, 0.472, 11.838], [5.724, 3.305, 11.838], [-0.818, 8.97, 11.838], [1.636, 1.888, 11.838], [-1.636, 4.721, 11.838], [0.0, 0.0, 10.994], [4.089, 1.416, 10.994], [0.818, 4.249, 10.994], [-2.453, 7.082, 10.994], [8.178, 2.833, 10.994], [4.906, 5.666, 10.994], [1.636, 8.498, 10.994], [4.089, 8.026, 10.17], [-3.271, 9.443, 10.17], [-0.818, 2.361, 10.17], [7.36, 5.193, 10.17], [6.542, 0.944, 10.17], [3.271, 3.777, 10.17], [0.0, 6.61, 10.17], [0.818, 4.249, 8.404], [4.906, 5.666, 8.404], [1.636, 8.498, 8.404], [4.089, 1.416, 8.404], [-2.453, 7.082, 8.404], [0.0, 0.0, 8.404], [8.178, 2.833, 8.404], [4.089, 8.026, 7.546], [-3.271, 9.443, 7.546], [-0.818, 2.361, 7.546], [7.36, 5.193, 7.546], [6.542, 0.944, 7.546], [3.271, 3.777, 7.546], [0.0, 6.61, 7.546], [2.453, 6.138, 7.0], [6.542, 7.554, 7.0], [8.995, 0.472, 7.0], [5.724, 3.305, 7.0], [-0.818, 8.97, 7.0], [1.636, 1.888, 7.0], [-1.636, 4.721, 7.0]]}, "structure_after_dft": {"cell_A": [[11.449, 0.0, 0.0], [-5.724, 9.915, 0.0], [0.0, 0.0, 31.161]], "symbols": ["Sn", "Se", "Se", "Sn", "Se", "Se", "Sn", "Se", "Se", "Sn", "Se", "Se", "Sn", "Se", "Se", "Sn", "Se", "Se", "Sn", "Se", "Se", "Sn", "Se", "Se", "Sn", "Se", "Se", "Al", "Al", "Al", "Al", "Al", "Al", "Al", "Au", "Au", "Au", "Au", "Au", "Au", "Au", "Al", "Al", "Al", "Al", "Al", "Al", "Al", "Al", "Al", "Al", "Al", "Al", "Al", "Al", "Au", "Au", "Au", "Au", "Au", "Au", "Au", "Al", "Al", "Al", "Al", "Al", "Al", "Al", "Al", "Al", "Al", "Al", "Al", "Al", "Al", "Au", "Au", "Au", "Au", "Au", "Au", "Au", "Al", "Al", "Al", "Al", "Al", "Al", "Al", "Al", "Al", "Al", "Al", "Al", "Al", "Al", "Au", "Au", "Au", "Au", "Au", "Au", "Au", "Al", "Al", "Al", "Al", "Al", "Al", "Al"], "positions_A": [[2.653, 7.467, 22.412], [2.714, 9.748, 23.865], [4.695, 8.748, 20.493], [0.824, 10.857, 22.321], [0.838, 13.047, 23.865], [2.711, 11.899, 20.642], [-1.124, 14.21, 22.443], [-0.994, 16.432, 23.937], [0.713, 15.263, 20.489], [6.548, 7.551, 22.236], [6.56, 9.647, 23.931], [8.511, 8.559, 20.492], [4.699, 10.868, 22.441], [4.617, 12.986, 24.112], [6.48, 11.975, 20.35], [2.843, 14.137, 22.411], [2.629, 16.412, 23.938], [4.695, 15.319, 20.341], [10.342, 7.494, 22.443], [10.367, 9.775, 23.865], [12.235, 8.699, 20.646], [8.424, 10.968, 22.41], [8.529, 13.077, 24.111], [10.421, 11.967, 20.644], [6.546, 14.163, 22.666], [6.496, 16.422, 24.114], [8.473, 15.192, 20.345], [0.081, 0.126, 18.713], [4.107, 1.425, 18.414], [0.821, 4.246, 18.877], [-2.381, 6.951, 18.71], [8.18, 2.814, 18.415], [4.76, 5.669, 18.713], [1.622, 8.507, 18.415], [3.256, 3.775, 17.727], [7.389, 5.211, 17.777], [4.093, 7.993, 17.777], [6.544, 0.944, 17.7], [0.012, 6.595, 17.727], [-3.298, 9.456, 17.777], [-0.808, 2.375, 17.728], [1.629, 1.922, 17.008], [5.717, 3.358, 17.038], [2.429, 6.113, 17.008], [-0.857, 8.936, 17.038], [-1.6, 4.71, 17.008], [6.544, 7.554, 17.036], [9.048, 0.453, 17.038], [4.089, 8.026, 15.191], [-3.271, 9.443, 15.191], [-0.818, 2.361, 15.191], [7.36, 5.193, 15.191], [6.542, 0.944, 15.191], [3.271, 3.777, 15.191], [0.0, 6.61, 15.191], [1.636, 1.888, 14.432], [5.724, 3.305, 14.432], [2.453, 6.138, 14.432], [-0.818, 8.97, 14.432], [-1.636, 4.721, 14.432], [6.542, 7.554, 14.432], [8.995, 0.472, 14.432], [0.0, 0.0, 13.616], [4.089, 1.416, 13.616], [0.818, 4.249, 13.616], [-2.453, 7.082, 13.616], [8.178, 2.833, 13.616], [4.906, 5.666, 13.616], [1.636, 8.498, 13.616], [2.453, 6.138, 11.834], [6.542, 7.554, 11.834], [8.995, 0.472, 11.834], [5.724, 3.305, 11.834], [-0.818, 8.97, 11.834], [1.636, 1.888, 11.834], [-1.636, 4.721, 11.834], [0.0, 0.0, 11.018], [4.089, 1.416, 11.018], [0.818, 4.249, 11.018], [-2.453, 7.082, 11.018], [8.178, 2.833, 11.018], [4.906, 5.666, 11.018], [1.636, 8.498, 11.018], [4.089, 8.026, 10.242], [-3.271, 9.443, 10.242], [-0.818, 2.361, 10.242], [7.36, 5.193, 10.242], [6.542, 0.944, 10.242], [3.271, 3.777, 10.242], [0.0, 6.61, 10.242], [0.818, 4.249, 8.4], [4.906, 5.666, 8.4], [1.636, 8.498, 8.4], [4.089, 1.416, 8.4], [-2.453, 7.082, 8.4], [0.0, 0.0, 8.4], [8.178, 2.833, 8.4], [4.089, 8.026, 7.656], [-3.271, 9.443, 7.656], [-0.818, 2.361, 7.656], [7.36, 5.193, 7.656], [6.542, 0.944, 7.656], [3.271, 3.777, 7.656], [0.0, 6.61, 7.656], [2.453, 6.138, 7.054], [6.542, 7.554, 7.054], [8.995, 0.472, 7.054], [5.724, 3.305, 7.054], [-0.818, 8.97, 7.054], [1.636, 1.888, 7.054], [-1.636, 4.721, 7.054]]}}], "notes_on_the_results": {"notes": ["in the slab's own method the sheet's conduction edge lies at −0.11 eV from the Fermi level, so with 0.1 eV of smearing electrons enter that band and hold the Fermi level there; the electron barrier uses HSE06's edge with its spin–orbit shift, which lies at +0.19 eV from that one", "a bond in the sheet has changed by over 10%, so the barriers only say where the free sheet's edges would lie"]}, "run_times": ["starting structure from the learned potential PET-MAD, 2 runs (90 to 111 atoms): 72 to 160 s each on 16 vCPUs (AMD EPYC).", "r²SCAN+rVV10 relaxation in our DFT code (90 atoms): 592 s on 16 vCPUs (AMD EPYC).", "r²SCAN+rVV10 single point in our DFT code, 2 runs (90 to 111 atoms): 241 to 351 s each on 60 vCPUs (AMD EPYC, Intel Xeon).", "r²SCAN+rVV10 single points on the whole and its two parts in our DFT code (90 atoms): 344 s on 16 vCPUs (Intel Xeon).", "r²SCAN+rVV10 relaxation in our DFT code (111 atoms): 195 s on 60 vCPUs (AMD EPYC).", "r²SCAN+rVV10 single points on the whole and its two parts in our DFT code (111 atoms): 223 s on 60 vCPUs (AMD EPYC).", "single point in r²SCAN+rVV10, in our DFT code, 2 runs (63 to 84 atoms): 82 to 102 s each on 16 vCPUs (AMD EPYC, Intel Xeon)."]}